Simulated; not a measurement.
{"formula": "EuZnSb2", "space_group": "P4/nmm", "property": "orbital make-up of the electronic states", "method": {"name": "r²SCAN+rVV10, with Löwdin's projections of the states", "program": "our DFT code", "known_error": "In our tests on 61 crystals, our DFT code and VASP agreed within 0.05 eV on a centre and 1 point on a share nine times in ten, but another choice of orbitals often changes a share by 10 to 60% of itself, and typically moves a centre by 0.1 eV, or by 0.3 for an early metal's d and 0.7 for a metal's p."}, "notes": ["Our DFT code projects the states on free atoms' orbitals, made orthogonal by Löwdin's method, and our own script averages over energy, so counts and shares are approximate.", "A shell's centre is the mean energy of the middle 80% of its filled states, over all its element's atoms, and its marks are the means around their 10% and 90% points. Its count includes its share of the bonds, so a formally empty shell has one too.", "In our tests against measurement (in arXiv:1505.05245 and arXiv:2007.11150), r²SCAN put the d states of Zn and Cd 1.6 to 3.2 eV too high.", "Energies are from the Fermi level, and states are counted down to −12 eV, or −17 for Eu 5d, Zn 3d, Sb 5s and Sb 5p. A shell may have gaps between its marks, so its centre is a mean and needn't be a level. Weight in a distant band can pull a mark far out, and the centre too.", "Densities of states are of both spins, and are converged to about 5%, except beside narrow peaks and in dips. Those at the Fermi level are averaged over about 0.1 eV, so beside a steep edge they take in its tail.", "The rest of the states lies in shells that aren't named, such as most elements' outer s, or in no orbital, as between the atoms. Most metals' empty p shells aren't projected on, so their neighbours' counts and shares take in part of that weight.", "The d shell of Eu is wide enough to take in part of the neighbours' states, so its weight in the filled states and at the Fermi level can be too high.", "These states are calculated without spin–orbit coupling, which would split Eu 4f and Sb 5p.", "The remaining notes are on the crystal's structure and ground state.", "r²SCAN can make the volume of a compound of divalent Eu 5% too small."], "caution": "The crystal's structure or ground state is in some doubt; see the notes after the results.", "values": {"filled_shells": {"Eu 5d": {"electrons_per_atom": 1.9, "centre_eV": null, "lower_mark_eV": null, "upper_mark_eV": -0.7}, "Eu 4f": {"electrons_per_atom": 6.9, "centre_eV": -0.3, "lower_mark_eV": -0.5, "upper_mark_eV": -0.2}, "Zn 3d": {"electrons_per_atom": 10.0, "centre_eV": -8.07, "lower_mark_eV": -8.3, "upper_mark_eV": -7.8}, "Sb 5s": {"electrons_per_atom": 1.6, "centre_eV": -9.48, "lower_mark_eV": -11.1, "upper_mark_eV": -5.1}, "Sb 5p": {"electrons_per_atom": 3.7, "centre_eV": -2.88, "lower_mark_eV": -6.1, "upper_mark_eV": -1.0}}, "states_at_the_fermi_level_per_eV_per_atom": 0.34, "mean_states_per_eV_per_atom_in_ranges_from_the_fermi_level": {"−1.5 to 0 eV": 1.47, "−0.3 to 0 eV": 3.05, "0 to 0.3 eV": 0.17, "0 to 1.5 eV": 0.29}, "shares_at_the_fermi_level_percent": {"Eu 4f": 67, "Sb 5p": 20, "Eu 5d": 8, "Sb 5s": 2, "the rest": 3}, "states_at_the_fermi_level_per_eV_per_atom_of_its_element": {"Eu 5d": 0.1, "Eu 4f": 0.9, "Zn 3d": 0.003, "Sb 5s": 0.011, "Sb 5p": 0.13}}, "structure": {"origin_choice": 2, "cell": {"a": 4.365, "c": 10.754}, "sites": [["Eu", "2c", 0.25, 0.25, 0.2661], ["Zn", "2a", 0.75, 0.25, 0], ["Sb", "2b", 0.75, 0.25, 0.5], ["Sb", "2c", 0.25, 0.25, 0.8443]], "relaxed_in": "r²SCAN+rVV10", "starting_structure": "a calculated one from the Alexandria database"}, "ground_state": {"method": "r²SCAN+rVV10", "program": "our DFT code", "energy_above_hull_meV_per_atom": 0, "magnetic_order": "antiferromagnetic"}, "notes_on_the_results": {"notes": ["Part of Eu 5d lies far down, among the s bands, which pull its lower mark down to −10.0 eV, and can pull its centre too, which comes out at −3.63 eV, so neither is given as a value.", "Within 1.5 eV of the Fermi level the density of states, per eV and atom and averaged over about 0.1 eV, is highest (6.79) at −0.30 eV. It stays above half of that from −0.42 to −0.18 eV. Within 1.5 eV of the Fermi level it is lowest (0.15) at +0.80 eV.", "The remaining notes are on the crystal's structure and ground state.", "r²SCAN puts europium's filled 4f states too high, which often closes a gap. In that functional the crystal's electrons nearly fill whole bands, so the real one may well be a semiconductor.", "Spin–orbit coupling takes the ground state's density of states at the Fermi level from 0.34 to 0.43 per eV per atom.", "r²SCAN+rVV10 can choose the wrong magnetic order in a metal."]}, "run_times": {"this_property": ["Our DFT code, r²SCAN+rVV10 single point with density of states (16 atoms, 192 k-points, 675-point k-mesh for the density of states, spin-polarised): 36 s on 16 vCPUs (AMD EPYC)."]}}